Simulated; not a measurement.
{"material": "amorphous Sb₄₅Te₅₅", "family": "selector and phase-change alloys", "design": {"base": "Sb", "second": "Te", "second_percent": 55, "third": null, "third_percent": 0, "fourth": null, "fourth_percent": 0}, "nominal_atomic_percent": {"Sb": 45.0, "Te": 55.0}, "method": "One cell of this glass, which learned potentials quenched from the melt and DFT then relaxed. One cell's values scatter about the glass's. The melts were cooled under a load, which was chosen to bring six trial glasses near their measured densities. So fast a quench leaves more disorder than a real glass has, and the composition may really crystallise or unmix. VASP then calculated the cells in r²SCAN+rVV10 at one k-point, without spin. A cell counts as relaxed if no force is over 0.15 eV/Å. A learned potential proposes how the ions follow a strain or a field, and directions in which it slides are pinned. That can leave one cell's modulus a fifth too high. The moduli are Voigt's averages, an upper bound. Neighbours are counted within 0.4 Å of the sum of their covalent radii but not across four-membered rings, and their means are over the atoms. The mean bond length averages each kind of bond's median. The formation energy is from the elements' crystals and molecules, whose runs had their own cutoff and k-meshes, with no correction. The electrons' responses are plain r²SCAN's. The spectrum is of independent electrons on a finer mesh, with the empty bands raised by HSE06's shift. Tauc's line is fitted where α is 100,000 to 400,000 per cm. The index is at 1550 nm, from that spectrum alone. The index leaves out the defects' absorption, below the Tauc gap or under 0.25 eV in r²SCAN. A nearly gapless cell's index can be a fifth from the others'.", "check_against_measurements": {"summary": "Against measurements on chalcogenide films and glasses, this method's mean error, and its root-mean-square error in a change, were: density 3% low and 4% (32 cases, and 1 with no value); Young's modulus 14% low and 20% (32 cases); index 7% high and 11% (18 cases); dielectric constant κ 4% high and 24% (8 cases, and 2 with no value); Tauc gap 22% low and 29% (27 cases). Over amorphous materials of all sorts, they were 1% high and 2% for 50 bond lengths, and 1% high and 13% for 53 coordination numbers. Between like materials the Tauc gap did no better than predicting no change. There were too few cases to judge dielectric constant κ. No formation energy or thermal conductivity was compared.", "properties": {"density": {"bar": "met", "least_change_taken_as_resolved": "10%"}, "Young's modulus": {"bar": "missed, with an error in a change of 20%, against a bar of 13% and 44% for predicting no change", "least_change_taken_as_resolved": "22%"}, "refractive index": {"bar": "missed, with an error in a change of 11%, against a bar of 3.5% and 22% for predicting no change", "least_change_taken_as_resolved": "13%"}, "mean bond length": {"bar": "missed, with an error in a change of 2.7% among films, against a bar of 2% and 22% for predicting no change", "least_change_taken_as_resolved": "4%"}, "mean coordination number": {"bar": "missed, with an error in a change of 13% (15% among films), against a bar of 10% and 69% for predicting no change", "least_change_taken_as_resolved": "17%"}}, "failed": {"Tauc gap, between like materials": "an error in a change of 29%, against a bar of 9% and 24% for predicting no change"}}, "atoms_in_the_cell": {"Sb": 46, "Te": 56}, "density_g_per_cm3": 5.908, "youngs_modulus_gpa": 21.834, "mean_coordination": 2.745, "mean_bond_length_angstrom": 2.902, "formation_energy_ev_per_atom": 0.017, "bulk_modulus_gpa": 15.915, "shear_modulus_gpa": 8.587, "failures": [], "structure_from_the_learned_potential": {"cubic_cell_side_angstrom": 15.103, "positions_angstrom": {"Sb": [[13.416, 14.61, 15.016], [5.953, 12.431, 9.441], [6.499, 6.384, 8.656], [12.893, 11.387, 12.468], [12.287, 4.802, 12.449], [11.896, 11.235, 2.049], [1.185, 6.707, 0.878], [0.56, 10.494, 5.782], [8.321, 8.752, 1.402], [4.603, 15.035, 2.145], [3.002, 3.043, 11.177], [9.619, 0.947, 8.259], [13.815, 1.482, 8.953], [6.811, 5.5, 4.495], [1.439, 12.925, 10.137], [7.406, 12.1, 11.951], [14.434, 3.234, 14.695], [2.887, 0.18, 9.221], [8.255, 13.229, 2.23], [1.698, 6.784, 5.041], [0.317, 6.034, 11.548], [6.513, 14.977, 14.986], [10.41, 13.587, 9.791], [3.821, 2.779, 5.356], [4.19, 9.106, 6.605], [6.602, 9.751, 5.04], [7.497, 1.114, 5.73], [3.835, 13.961, 13.112], [4.436, 6.751, 12.857], [1.102, 2.377, 7.517], [8.172, 7.186, 14.064], [10.573, 7.413, 3.595], [11.097, 13.769, 5.73], [10.006, 3.516, 9.616], [12.147, 7.214, 1.045], [4.277, 14.205, 6.965], [8.803, 9.75, 8.598], [14.917, 14.543, 2.41], [1.012, 3.158, 3.365], [1.342, 9.66, 12.767], [10.858, 3.415, 4.634], [4.595, 10.782, 1.664], [7.267, 3.318, 13.661], [11.927, 1.318, 6.625], [0.848, 14.36, 12.634], [11.221, 7.396, 11.624]], "Te": [[12.741, 14.074, 11.616], [12.61, 4.392, 8.955], [2.929, 12.979, 0.765], [15.081, 4.438, 5.814], [7.109, 11.11, 0.234], [1.075, 8.394, 7.57], [11.177, 9.758, 7.06], [5.411, 15.049, 10.597], [0.292, 1.906, 11.652], [8.391, 1.827, 0.738], [14.834, 9.077, 1.928], [12.046, 1.899, 0.326], [13.922, 8.365, 4.419], [14.579, 10.274, 10.369], [6.177, 5.451, 0.067], [5.73, 8.06, 2.942], [4.765, 2.043, 14.193], [1.921, 4.587, 9.069], [14.993, 14.119, 7.916], [8.53, 3.721, 6.288], [4.238, 6.05, 6.354], [10.754, 2.433, 12.094], [5.307, 2.306, 7.691], [13.333, 7.538, 9.692], [14.958, 11.679, 14.405], [3.072, 5.459, 2.66], [6.518, 8.808, 12.46], [12.59, 12.063, 7.857], [9.621, 0.409, 3.737], [5.966, 2.473, 3.47], [3.614, 11.434, 11.838], [10.961, 13.162, 0.203], [3.259, 8.821, 15.013], [8.148, 12.71, 7.676], [2.249, 4.666, 13.5], [14.239, 7.649, 13.601], [1.317, 1.455, 0.652], [5.523, 8.964, 9.254], [9.754, 10.714, 11.129], [13.811, 1.484, 3.905], [10.797, 9.383, 14.89], [9.013, 5.267, 2.601], [10.771, 5.031, 14.87], [13.252, 12.798, 4.159], [2.591, 0.149, 4.955], [5.656, 4.827, 10.996], [8.703, 14.615, 11.941], [9.574, 11.2, 3.749], [9.391, 6.913, 9.426], [2.921, 11.68, 7.382], [2.619, 9.567, 4.028], [11.686, 5.908, 5.743], [8.162, 7.636, 6.051], [14.208, 4.866, 2.02], [5.881, 13.125, 3.838], [2.55, 7.714, 10.762]]}}, "structure_relaxed_by_dft": {"cubic_cell_side_angstrom": 15.301, "positions_angstrom": {"Sb": [[13.579, 14.665, 15.211], [6.192, 12.705, 9.458], [6.56, 6.485, 8.791], [13.276, 11.419, 12.527], [12.383, 4.913, 12.57], [12.049, 11.461, 2.159], [1.063, 6.872, 0.769], [0.648, 10.584, 5.867], [8.484, 8.979, 1.084], [4.649, 15.286, 2.277], [2.876, 3.027, 11.414], [9.827, 0.847, 8.502], [13.567, 1.817, 8.997], [6.758, 5.668, 4.667], [1.493, 13.327, 10.361], [7.478, 12.313, 12.069], [14.833, 3.172, 14.604], [3.359, 0.494, 9.172], [8.355, 13.437, 2.43], [1.779, 6.924, 5.12], [0.273, 6.282, 11.511], [6.554, 15.264, 0.005], [10.601, 13.59, 10.21], [3.55, 2.537, 5.192], [4.324, 9.257, 6.756], [6.812, 9.899, 5.184], [7.787, 0.376, 6.415], [3.664, 14.027, 13.54], [4.534, 6.75, 12.933], [0.724, 2.576, 7.586], [8.3, 7.312, 13.974], [10.571, 7.455, 3.383], [11.49, 13.559, 6.113], [9.711, 3.577, 9.48], [12.291, 7.278, 0.949], [4.287, 14.15, 6.947], [9.2, 9.751, 8.833], [15.213, 14.881, 2.365], [0.82, 3.35, 3.38], [1.691, 9.866, 13.03], [10.527, 3.602, 4.7], [4.716, 10.858, 1.593], [7.375, 3.427, 13.878], [11.99, 1.154, 6.654], [0.773, 14.393, 13.004], [11.822, 7.67, 11.619]], "Te": [[12.843, 14.164, 11.921], [12.251, 4.439, 8.653], [2.912, 12.976, 0.785], [15.1, 4.67, 5.864], [7.164, 11.31, 0.116], [1.397, 8.615, 7.746], [11.448, 9.849, 7.194], [5.788, 15.287, 10.576], [0.292, 1.77, 11.93], [8.476, 1.928, 0.749], [15.092, 9.237, 1.973], [12.404, 1.877, 15.287], [14.446, 8.204, 4.489], [0.005, 10.827, 10.553], [6.335, 5.679, 15.287], [5.843, 8.271, 3.125], [4.906, 2.073, 14.317], [1.809, 4.6, 9.25], [15.081, 14.389, 8.362], [8.226, 3.633, 6.388], [4.501, 6.191, 6.64], [10.682, 2.683, 12.018], [4.927, 2.417, 7.69], [13.84, 7.692, 9.612], [15.13, 11.724, 14.665], [2.932, 5.691, 2.721], [6.608, 8.968, 12.455], [13.025, 12.206, 8.163], [9.559, 0.19, 4.174], [5.766, 2.391, 3.454], [3.989, 11.612, 12.161], [11.026, 13.464, 0.461], [3.447, 8.765, 15.245], [8.246, 12.865, 7.457], [2.398, 4.76, 13.69], [14.531, 7.983, 13.627], [1.42, 1.555, 0.771], [5.59, 9.08, 9.386], [9.915, 10.903, 11.458], [13.895, 1.532, 3.854], [10.961, 9.532, 15.023], [9.069, 5.181, 2.655], [10.859, 5.176, 14.963], [13.51, 12.947, 4.217], [2.448, 15.183, 5.08], [5.647, 4.835, 11.007], [8.907, 14.768, 12.283], [9.622, 11.233, 3.71], [9.592, 7.116, 9.84], [2.877, 11.8, 7.641], [2.754, 9.67, 4.125], [11.645, 6.032, 5.636], [8.298, 7.681, 6.139], [14.322, 4.977, 1.861], [5.862, 13.177, 3.846], [2.607, 7.848, 10.933]]}}, "run_times": ["melt and quench on a learned NEP in LAMMPS, and an anneal on PET-MAD-S 1.6, 6 runs (98 to 102 atoms): 943 to 1,427 s each on 4 vCPUs (AMD EPYC).", "r²SCAN+rVV10 relaxation in VASP, 6 runs (98 to 102 atoms): 776 to 2,567 s each on 16 vCPUs (AMD EPYC).", "r²SCAN response to a field in VASP, 2 runs (98 to 102 atoms): 3,730 to 4,122 s each on 16 vCPUs (Intel Xeon).", "r²SCAN+rVV10 elastic constants in VASP, 6 runs (98 to 102 atoms): 959 to 1,608 s each on 16 vCPUs (AMD EPYC, Intel Xeon).", "HSE06 levels in VASP, 4 runs (98 to 102 atoms): 152 to 295 s each on 16 vCPUs (AMD EPYC, Intel Xeon).", "r²SCAN optical spectrum in VASP, 4 runs (98 to 102 atoms): 495 to 756 s each on 16 vCPUs (AMD EPYC, Intel Xeon).", "r²SCAN response to a field in VASP, with no result, 2 runs: 79 to 121 s each on 16 vCPUs (AMD EPYC)."]}